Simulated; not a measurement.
{"formula": "La2Mg4CuAu", "space_group": "Amm2", "property": "Mössbauer parameters", "of": {"nucleus": "197Au"}, "method": {"name": "r²SCAN", "program": "dft", "known_error": "Those of linear gold(I) were 11 to 38% too small, and those of square-planar gold(III) up to 1.9 mm/s off, most of all where the measured one is near zero."}, "notes": ["Spin–orbit coupling is left out, which can move the gradients at and beside Au. In our tests it moved some heavy elements' by next to nothing, and Bi's in Bi₂Se₃ by over half.", "The line was fitted to shifts from −1.47 to +2.45 mm/s, so one outside that range may be further off."], "structure": {"cell": {"a": 8.145, "b": 4.548, "c": 10.414}, "sites": [["La", "2a", 0, 0, 0], ["La", "2b", 0.5, 0, 0.1117], ["Mg", "4c", 0.1909, 0, 0.707], ["Mg", "4c", 0.3014, 0, 0.401], ["Cu", "2a", 0, 0, 0.2852], ["Au", "2b", 0.5, 0, 0.823]], "relaxed_in": "r²SCAN", "starting_structure": "a calculated one from the Open Quantum Materials Database"}, "values": {"sites": {"Au": {"isomer_shift_mm_per_s": null, "quadrupole_splitting_mm_per_s": 3.42, "Vzz_1e21_V_per_m2": 32.3, "asymmetry": 0.02, "Vzz_axis": "along c (towards a neighbouring La)"}}}, "ground_state": {"method": "r²SCAN", "program": "dft", "energy_above_hull_meV_per_atom": 3, "magnetic_order": "none"}, "notes_on_the_results": {"notes": ["The parameters are for atoms at rest. Velocities are for the γ ray of 77.3 keV. The splitting has the sign of eQVzz, for the ground level's tabulated quadrupole moment Q of +547 mb (Stone, IAEA, INDC(NDS)-0833, 2021).", "At Au the isomer shift comes out as +6.27 mm/s.", "By Löwdin's projections in the DFT code, Au's d orbitals hold 9.69 electrons, and dxy + dx²−y² − (dxz + dyz)/2 − dz² is +0.04, with z along the axis of Vzz. These counts move charge from anions to cations, so they compare only between sites with like neighbours, and to about 0.03 electron. A positive imbalance makes Vzz more positive, but uneven p orbitals, which aren't counted, often outweigh it.", "The isomer shift is against a source in Pt, from the density at the nucleus by a straight line that is fitted to the measured shifts of 12 sites. It misses those by nearly a fifth of their range, so the shift isn't given as a value."]}, "run_times": {"this_property": ["r²SCAN single point with electric field gradients (8 atoms, 2,000 k-points): 2.7 min on 4 vCPUs (Intel Xeon).", "r²SCAN single point with electric field gradients on a coarser k-mesh as a check (8 atoms, 1,024 k-points): 90 s on 4 vCPUs (Intel Xeon).", "r²SCAN single point (8 atoms, 480 k-points): 43 s on 4 vCPUs (AMD EPYC).", "Together these used 20 vCPU-minutes."]}}